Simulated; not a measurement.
{"formula": "MoCrNiRh", "space_group": "Pmmm", "property": "orbital make-up of the electronic states", "method": {"name": "r²SCAN, with Löwdin's projections of the states", "program": "our DFT code", "known_error": "In our tests on 61 crystals, our DFT code and VASP agreed within 0.05 eV on a centre and 1 point on a share nine times in ten, but another choice of orbitals often changes a share by 10 to 60% of itself, and typically moves a centre by 0.1 eV, or by 0.3 for an early metal's d and 0.7 for a metal's p."}, "notes": ["Our DFT code projects the states on free atoms' orbitals, made orthogonal by Löwdin's method, and our own script averages over energy, so counts and shares are approximate.", "A shell's centre is the mean energy of the middle 80% of its filled states, over all its element's atoms, and its marks are the means around their 10% and 90% points. Its count includes its share of the bonds, so a formally empty shell has one too.", "Energies are from the Fermi level, and states are counted down to −12 eV, or −17 for Mo 4d and Cr 3d. A shell may have gaps between its marks, so its centre is a mean and needn't be a level. Weight in a distant band can pull a mark far out, and the centre too.", "Densities of states are of both spins, and are converged to about 5%, except beside narrow peaks and in dips. Those at the Fermi level are averaged over about 0.1 eV, so beside a steep edge they take in its tail.", "The rest of the states lies in shells that aren't named, such as most elements' outer s, or in no orbital, as between the atoms. Most metals' empty p shells aren't projected on, so their neighbours' counts and shares take in part of that weight.", "The remaining notes are on the crystal's structure and ground state.", "r²SCAN puts the magnetic metals Cr, Fe and Co too low in energy beside many of their compounds, so one that has been made can seem unstable, most of all where that element is among its competing phases.", "r²SCAN can give a metal moments that are too large, or that the real one lacks, and can choose the wrong order."], "structure": {"cell": {"a": 3.694, "b": 3.697, "c": 3.821}, "sites": [["Mo", "1a", 0, 0, 0], ["Cr", "1f", 0.5, 0.5, 0], ["Ni", "1d", 0.5, 0, 0.5], ["Rh", "1g", 0, 0.5, 0.5]], "relaxed_in": "r²SCAN", "starting_structure": "a calculated one from the Alexandria database"}, "values": {"filled_shells": {"Mo 4d": {"electrons_per_atom": 5.3, "centre_eV": -2.96, "lower_mark_eV": -5.2, "upper_mark_eV": -0.7}, "Cr 3d": {"electrons_per_atom": 5.0, "centre_eV": -2.15, "lower_mark_eV": -4.6, "upper_mark_eV": -0.5}, "Ni 3d": {"electrons_per_atom": 8.7, "centre_eV": -2.28, "lower_mark_eV": -4.1, "upper_mark_eV": -1.0}, "Rh 4d": {"electrons_per_atom": 8.2, "centre_eV": -3.38, "lower_mark_eV": -5.1, "upper_mark_eV": -1.1}}, "states_at_the_fermi_level_per_eV_per_atom": 0.68, "mean_states_per_eV_per_atom_in_ranges_from_the_fermi_level": {"−1.5 to 0 eV": 1.18, "−0.3 to 0 eV": 0.67, "0 to 0.3 eV": 0.78, "0 to 1.5 eV": 0.85}, "shares_at_the_fermi_level_percent": {"Cr 3d": 29, "Rh 4d": 21, "Mo 4d": 21, "Ni 3d": 19, "the rest": 10}, "states_at_the_fermi_level_per_eV_per_atom_of_its_element": {"Mo 4d": 0.56, "Cr 3d": 0.8, "Ni 3d": 0.52, "Rh 4d": 0.57}}, "ground_state": {"method": "r²SCAN", "program": "our DFT code", "energy_above_hull_meV_per_atom": 97, "magnetic_order": "ferrimagnetic"}, "notes_on_the_results": {"notes": ["Within 1.5 eV of the Fermi level the density of states, per eV and atom and averaged over about 0.1 eV, is highest (1.84) at −1.40 eV. Within 1.5 eV of the Fermi level it is lowest (0.60) at +0.55 eV."]}, "run_times": {"this_property": ["Our DFT code, r²SCAN single point with density of states (4 atoms, 900 k-points, 5,508-point k-mesh for the density of states, spin-polarised): 37 s on 16 vCPUs (AMD EPYC)."]}}